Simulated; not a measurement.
{"formula": "MgAg3", "space_group": "I4/mmm", "property": "orbital make-up of the electronic states", "method": {"name": "r²SCAN, with Löwdin's projections of the states", "program": "our DFT code", "known_error": "In our tests on 61 crystals, our DFT code and VASP agreed within 0.05 eV on a centre and 1 point on a share nine times in ten, but another choice of orbitals often changes a share by 10 to 60% of itself, and typically moves a centre by 0.1 eV, or by 0.3 for an early metal's d and 0.7 for a metal's p."}, "notes": ["Our DFT code projects the states on free atoms' orbitals, made orthogonal by Löwdin's method, and our own script averages over energy, so counts and shares are approximate.", "A shell's centre is the mean energy of the middle 80% of its filled states, over all its element's atoms, and its marks are the means around their 10% and 90% points. Its count includes its share of the bonds, so a formally empty shell has one too.", "Energies are from the Fermi level, and states are counted down to −12 eV. A shell may have gaps between its marks, so its centre is a mean and needn't be a level. Weight in a distant band can pull a mark far out, and the centre too.", "Densities of states are of both spins, and are converged to about 5%, except beside narrow peaks and in dips. Those at the Fermi level are averaged over about 0.1 eV, so beside a steep edge they take in its tail."], "caution": "Some of these results are doubtful; see the notes after them.", "values": {"filled_shells": {"Ag 4d": {"electrons_per_atom": 9.9, "centre_eV": -5.11, "lower_mark_eV": -6.2, "upper_mark_eV": -3.9}}, "states_at_the_fermi_level_per_eV_per_atom": 0.24, "mean_states_per_eV_per_atom_in_ranges_from_the_fermi_level": {"−1.5 to 0 eV": 0.27, "−0.3 to 0 eV": 0.23, "0 to 0.3 eV": 0.26, "0 to 1.5 eV": 0.26}, "shares_at_the_fermi_level_percent": {"Ag 4d": 9, "the rest": 91}, "states_at_the_fermi_level_per_eV_per_atom_of_its_element": {"Ag 4d": 0.029}}, "structure": {"cell": {"a": 4.127, "c": 16.363}, "sites": [["Mg", "4e", 0, 0, 0.1265], ["Ag", "4c", 0, 0.5, 0], ["Ag", "4d", 0, 0.5, 0.25], ["Ag", "4e", 0, 0, 0.3761]], "relaxed_in": "r²SCAN", "starting_structure": "a calculated one from the Alexandria database"}, "ground_state": {"method": "r²SCAN", "program": "our DFT code", "energy_above_hull_meV_per_atom": 0, "magnetic_order": "none"}, "notes_on_the_results": {"notes": ["Within 1.5 eV of the Fermi level the density of states, per eV and atom and averaged over about 0.1 eV, is highest (0.31) at −0.65 eV. Within 1.5 eV of the Fermi level it is lowest (0.23) at the lower end of that range.", "The rest of the states lies in shells that aren't named, such as most elements' outer s, or in no orbital, as between the atoms. At the Fermi level it is so large that the named shells are a poor description. Most metals' empty p shells aren't projected on, so their neighbours' counts and shares take in part of that weight."]}, "run_times": {"this_property": ["Our DFT code, r²SCAN single point with density of states (8 atoms, 9×9×9 k-mesh, 16×16×16 k-mesh for the density of states): 20 s on 16 vCPUs (Intel Xeon)."]}}